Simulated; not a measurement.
{"defect": "a dangling bond on Si, backed by two N and one O", "passivant": "B in place of the Si", "place": "3.4 Å into the amorphous Si₂N₂O from interface 2, Si(001) under Si₂N₂O", "stack": "Si₂N₂O on Si(001)", "series": ["one dangling bond's passivants (at H176, a dangling bond on Si, backed by two N and one O) in a stack of Si₂N₂O on Si(001), by the passivant", "B in place of the Si on the dangling bonds in a stack of Si₂N₂O on Si(001)"], "model": "The clean cell has 244 atoms and is 11.5 × 11.5 Å in the plane. It repeats 18 Å of Si and 10 Å of amorphous Si₂N₂O, with no vacuum. In the plane the Si has r²SCAN's lattice constant (a = 5.444 Å). The film is one small, fully bonded network of about 2.9 g/cm³, which stands in for the glass. The channel's atoms with one, two and three bonds to O or N number 2, 6 and 1 at interface 1, and 2, 6 and 1 at interface 2. The cell is one of 48 networks that were annealed by switching bonds under a model of springs, with eight H atoms on chosen sorts of site. The learned potential PET-MAD relaxed the lowest, and r²SCAN chose among eight for a low energy, a clean gap, a small field in the channel and a usual density. The first choice broke bonds as it aged, and this is a later one. The cell was aged until 47 anneals and pushes with PET-MAD proposed nothing that r²SCAN put 0.01 eV lower. r²SCAN then relaxed its atoms and its period. A real interface has many local structures, and this is only one.", "method": "Plane-wave PAW DFT in our DFT code, with waves that fade out about a cutoff of 510 eV and end at 561, the one k-point (¼, ¼, ¼) and 0.01 eV of Gaussian smearing. The meta-GGA r²SCAN and the screened hybrid HSE06 each relaxed all the atoms, at a fixed lattice. The learned potential PET-MAD, which knows no charge, relaxed 12 starts of the bare defect and 14 with the passivant, and proposed their forms. Rough neutral single points, and then the relaxed states' orbitals, suggested which charges could be stable with the Fermi level between about -1.6 and 2.7 eV on HSE06's scale below. No charge past ±4 was tried, nor past ±2 in a cell that differs from the clean one only by an O atom or an added H. r²SCAN relaxed the likeliest forms, and any that were built by rule, with the charge +1, 0 or −1 when bare and 0 or −2 with the passivant. HSE06 relaxed the lowest of them, and further starts. Each charge's lowest state was then solved again with a free spin and a search for lower electronic states. A charge counts only if it stays at the defect, and its periodic images are removed by this study's own solution of Komsa and Pasquarello's model for layered dielectrics. The single points are only of the charges that HSE06 holds. So small a cell can't show a shallow level. A layer's band edges are calculated apart, in the same functional on a k-mesh, and lined up by the potential at its inner atoms. They are the bulk material's, and lack a thin layer's confinement, though a monolayer's are those of the lone sheet. A crystal's have r²SCAN's shift from spin–orbit coupling, which nothing else has, and a glass's lie in the tails of its bands. No energy has vibrations or temperature.", "known_errors": "Against 10 measured activation energies of H₂'s reaction with dangling bonds and of the H's loss, with zero-point terms, HSE06 was 0.35 eV off on average (16% of their size). That missed our marks, but beat predicting no change between like cases. The others' mean misses were: HISS 0.36 eV (17%), r²SCAN 0.39 eV (18%). At the Si and Ge of a channel, its barriers counted from H₂ in the gas were on average 0.33 eV too low (21%), and its energies to free an H atom 0.48 eV too high (18%). Some of the measured barriers count from H₂ dissolved in the oxide, which could move that first error by 0.1 eV (6%) either way. Those are all in Si, SiGe, SiC or SiO₂, and no other material's, passivant's or step's energy was checked. r²SCAN's anharmonic X–H stretches were on average 2.6% from 12 measured ones, some of them on free surfaces. That failed our check, as it did no better between like cases than predicting no change. Against 10 measured levels of dangling bonds at Si and SiC under SiO₂, HSE06 was 0.58 eV off on average (28% of the gap). That failed our check, as it did no better between like cases than predicting no change. On Si its +1/0 levels were on average 0.31 eV too low (28%), and its 0/−1 levels 0.13 eV too high (12%). On SiC those of a C adatom over a second-layer C, which may not be the measured centre, were 2.01 eV too high (62%). Against 46 measured levels of main-group defects in bulk crystals, placed in the middle of such stacks' channels, HSE06 gave a value for 43, and was 0.13 eV off on average (7% of the gap). That missed our marks, but beat predicting no change between like cases. Against 24 measured levels of transition metals placed likewise, HSE06 was 0.18 eV off on average (13% of the gap). That passed our check. Against 9 measured levels in insulators, which are less surely assigned, HSE06 gave a value for 7, and was 0.54 eV off on average (8% of the insulator's calculated gap), mostly too low. That missed our marks, but beat predicting no change between like cases. Against 36 measured valence offsets at insulators, HSE06 was 0.73 eV off on average (36% of their size), mostly too low. That missed our marks, but beat predicting no change between like cases. HSE06's isotropic hyperfine couplings were a median of 22% from 9 measured ones. That missed our marks, but beat predicting no change between like cases. A 4×4 k-mesh moved r²SCAN's formation energies of seven defects by up to 0.03 eV (about 1%) in a stack on Si that is 12 Å wide, and a Si vacancy's by 0.18 eV (about 5%) in one of 11 Å. The search for forms had one round unless the method says two, and it can miss a lower one, above all in a glass. After one round, a harder search put some charge over 0.1 eV lower in r²SCAN in 18 of 70 random defects, by 0.55 eV on average (19% of those formation energies) and up to 1.3. After two, a third round did so in 8 of 50 others, by 0.47 eV on average (23% of those formation energies) and up to 1.0. A state with fewer than two unpaired electrons had our DFT code's light search for lower electronic states, and its standard one lowered none of 180 such states. In 139 defects, VASP's r²SCAN levels on the same structures differed by 0.02 eV on average (0.8% of the first layer's HSE06 gap). In 73 cases drawn at random, a wider search from another seed found a passivated form over 0.1 eV lower in r²SCAN for 21, by up to 3.44 eV (74% of its binding energy). In 69 cases, VASP's r²SCAN binding energy on the same structures differed by 0.03 eV on average (0.5%).", "notes": ["Bare: The defect may have further levels in its own layer's wider gap, since a charge whose orbital lies in the bands of Si can't be kept on it here.", "Bare: At a level outside the gap of Si, one of the two charges would in time give its carrier to those bands. It stays at the defect here, since this thin cell's gap is wider or its own atoms hold it.", "With the passivant: Other charges were tried only in r²SCAN, which gave none that HSE06 took up. This cell can't show a shallow level.", "With the passivant: The defect may have further levels in its own layer's wider gap, since a charge whose orbital lies in the bands of Si can't be kept on it here.", "Bare: In a separate study of the same states, a cell of twice the area moved HSE06's level 0/−1 by -0.14 eV (12% of the gap). So the levels aren't converged to better than that."], "conventions": "Edges, levels and orbitals count from each functional's own valence edge of Si, where that layer comes nearest to the bare defect. A built-in field makes that edge vary with depth, which moves any energy that changes the charge. A binding energy is what it takes to remove the passivant, and a reaction energy is negative where passivation gives energy off. A solid element has its r²SCAN structure, a dense k-mesh, and no spin unless it's Cr, Mn, Fe, Co or Ni. An energy at an edge or at mid-gap has the Fermi level there in Si, and each defect in its lowest held charge. Atoms keep their numbers in the clean stack, added ones follow those, and z runs across the layers. Each near atom is at its periodic image nearest the defect, so a bond may cross the cell's edge. An IAO charge is an atom's charge in our DFT code's intrinsic atomic orbitals.", "band_edges_eV": {"HSE06": {"Si": {"valence": 0.0, "conduction": 1.13}, "amorphous Si₂N₂O": {"valence": -1.66, "conduction": 3.35}}, "HISS": {"Si": {"valence": 0.0, "conduction": 1.41}, "amorphous Si₂N₂O": {"valence": -1.96, "conduction": 3.93}}, "TASK": {"Si": {"valence": 0.0, "conduction": 1.0}, "amorphous Si₂N₂O": {"valence": -1.54, "conduction": 3.76}}, "r²SCAN": {"Si": {"valence": 0.0, "conduction": 0.76}, "amorphous Si₂N₂O": {"valence": -1.3, "conduction": 2.77}}, "G₀W₀ from HSE06, in the bulk crystal, on HSE06's scale, with no like correction to the defect's levels": {"known_error": "G₀W₀'s edges aren't shown to be better than the hybrids'. It has no vertex terms or vibrations, its gap of Si is 1.41 eV, or 26% over the 1.12 measured at room temperature, and a start from r²SCAN made seven crystals' gaps 6 to 15% narrower.", "Si": {"valence": -0.55, "conduction": 0.86}}}, "reaction_energy_at_mid-gap_eV": {"exchanging atoms with α-rhombohedral B and Si": {"HSE06": -0.3, "HISS": -0.19, "r²SCAN": -0.39}}, "effect on the gap of Si": {"bare, it has the charge +1 across the gap, as a fixed charge or an ionised donor; with the passivant, it is neutral across the gap": ["HSE06", "HISS", "r²SCAN"]}, "lowest_held_charges_as_the_Fermi_level_rises_through_that_gap": {"bare": {"HSE06": ["+1"], "HISS": ["+1"], "TASK": ["+1"], "r²SCAN": ["+1"]}, "passivated": {"HSE06": ["0"], "HISS": ["0"], "r²SCAN": ["0"]}}, "charge_transition_levels_eV": {"bare": {"+1/0, which are never the lowest together in HSE06": {"HSE06": 1.79, "HISS": 1.99, "TASK": 1.58, "r²SCAN": 1.35}, "+1/−1": {"HSE06": 1.62, "HISS": 1.93, "TASK": 1.48, "r²SCAN": 1.27}}, "passivated": "No deep level was found."}, "agreement_of_the_functionals": {"all_give_the_reaction_with_the_elements_one_sign": true, "all_give_one_effect_on_the_gap": true}, "bare_at_mid-gap_in_HSE06": [{"charge": "+1", "net_spin_moment_mu_B": 0, "atoms": [{"atom": "Si175", "bonds_angstrom": {"N151": 1.644, "O232": 1.66, "N160": 1.718, "N162": 1.849}, "bond_angles_degrees": [87.7, 91.8, 114.7, 114.8, 120.2, 121.2], "iao_charge": 1.61, "iao_charge_in_the_clean_stack": 1.38}], "new_bonds_angstrom": {"N162–Si175": 1.85}, "largest_move_of_a_host_atom_angstrom": {"within 5 Å": 0.67, "beyond": 0.11}, "included_correction_for_periodic_images_eV": 0.12}], "passivated_in_HSE06": [{"charge": "0", "net_spin_moment_mu_B": 0, "atoms": [{"atom": "B245", "bonds_angstrom": {"O232": 1.418, "N151": 1.444, "N160": 1.47}, "bond_angles_degrees": [119.1, 119.6, 121.3], "iao_charge": 0.57}], "new_bonds_angstrom": {"N151–B245": 1.44, "N160–B245": 1.47, "O232–B245": 1.42}, "largest_move_of_a_host_atom_angstrom": {"within 5 Å": 0.46, "beyond": 0.21}, "included_correction_for_periodic_images_eV": 0.0, "near_atoms_angstrom": {"B245": [0.0, 0.0, 0.0], "O232": [0.87, 0.43, 1.03], "N151": [0.36, 0.22, -1.38], "N160": [-1.24, -0.72, 0.31], "Si192": [-0.7, -1.92, 1.44], "N162": [1.02, -2.11, 1.0], "Si198": [1.24, -0.78, 2.11], "Si186": [0.22, 1.76, -2.03], "Si201": [-2.64, -0.86, -0.71], "Si195": [0.86, -0.84, -2.61], "O222": [-1.09, 2.33, -1.35], "N144": [-0.26, -1.17, 2.94], "N153": [0.86, -2.39, -1.9], "O223": [-2.25, -0.79, -2.27], "Si212": [1.57, -2.96, -0.41], "H172": [2.97, 1.48, 0.73], "O228": [1.4, 2.73, -1.64]}}], "charges_tried_and_not_held_with_the_passivant": {"r²SCAN": {"−2": "an electron lay in the stack's own empty states, wholly or in part"}}, "run_times": ["r²SCAN relaxation in our DFT code, 10 runs (243 to 244 atoms): 43 to 287 s each on 16 vCPUs (AMD EPYC, Intel Xeon).", "search of the defect's forms with the learned potential PET-MAD, 2 runs (243 atoms): 238 to 242 s each on 16 vCPUs (AMD EPYC, Intel Xeon).", "r²SCAN single point with a search for lower states in our DFT code, 4 runs (243 to 244 atoms): 87 to 115 s each on 16 vCPUs (AMD EPYC).", "r²SCAN rough single points on the proposed forms in our DFT code, 3 runs (243 atoms): 65 to 130 s each on 16 vCPUs (AMD EPYC, Intel Xeon).", "HSE06 relaxation in our DFT code (244 atoms): 251 s on 16 vCPUs (AMD EPYC).", "HSE06 single point with a search for lower states in our DFT code (244 atoms): 364 s on 32 vCPUs (AMD EPYC).", "HSE06 relaxation in our DFT code, 3 runs (243 atoms): 13 to 21 s each on one H200.", "HSE06 single point with a search for lower states in our DFT code, 3 runs (243 atoms): 30 to 39 s each on one H200.", "HISS single point with a search for lower states in our DFT code, 4 runs (243 to 244 atoms): 365 to 423 s each on 32 vCPUs (AMD EPYC).", "TASK single point with a search for lower states in our DFT code, 4 runs (243 to 244 atoms): 93 to 306 s each on 16 vCPUs (AMD EPYC, Intel Xeon).", "r²SCAN relaxation in our DFT code, 4 runs (243 atoms): 10 to 16 s each on one H100.", "r²SCAN single point with a search for lower states in our DFT code (243 atoms): 16 s on one H100.", "HSE06 relaxation in our DFT code (243 atoms): 15 s on one H100.", "HSE06 single point with a search for lower states in our DFT code (243 atoms): 31 s on one H100.", "HISS single point with a search for lower states in our DFT code (243 atoms): 64 s on one H100."]}